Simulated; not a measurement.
{"formula": "CuFe2S3", "space_group": "Pnma", "property": "relaxed structure and ground state", "method": {"name": "revPBE+D3", "program": "dft", "in_general": "The crystal is relaxed with density functional theory in a plane-wave PAW code, using revPBE+D3, with spin. That is revPBE, a GGA functional, with the D3(BJ) correction for dispersion forces. DFT starts from a learned potential's guess (PET-MAD or PET-OMat) where that lies near the starting structure, and from the starting structure too where the guess goes far. A few collinear magnetic orders are tried wherever a moment survives, and the relaxation keeps the starting symmetry unless such an order lowers it. All this is at 0 K, for perfectly ordered crystals, without zero-point energy, spin–orbit coupling or a Hubbard U.", "caveats": ["The ground state's runs didn't search the filling of the open d or f shell, so a state of lower energy, perhaps with a gap, may have been missed."]}, "caution": "Some of these results are doubtful; see the notes after them.", "values": {"volume_Å3_per_atom": 15.64, "density_g_per_cm3": 4.8, "formation_energy_eV_per_atom": -0.502, "band_gap_eV": 0.0, "magnetic_order": "antiferromagnetic", "net_spin_moment_μB_per_formula_unit": 0.0, "largest_atomic_spin_moment_μB": 1.89}, "structure": {"cell": {"a": 5.987, "b": 10.051, "c": 6.239}, "sites": [["Cu", "4c", 0.2224, 0.25, 0.0621], ["Fe", "8d", 0.1324, 0.1005, 0.5506], ["S", "4c", 0.3451, 0.25, 0.4011], ["S", "8d", 0.2152, 0.5712, 0.3565]], "relaxed_in": "revPBE+D3", "starting_structure": "a measured one from the Crystallography Open Database", "before_relaxation": {"space_group": "Pnma", "cell": {"a": 6.22, "b": 11.1, "c": 6.46}, "sites": [["Cu", "4c", 0.1227, 0.25, 0.0836], ["Fe", "8d", 0.1366, 0.0871, 0.5852], ["S", "4c", 0.2577, 0.25, 0.4143], ["S", "8d", 0.233, 0.5846, 0.4116]]}}, "measured": ["Measured at an unlisted temperature: a = 6.220 Å, b = 11.100 Å and c = 6.460 Å (McCammon et al., American Mineralogist 77, 937, 1992; COD 9001495). The relaxed volume is 15.8% smaller. In the measured cell, the relaxed fractional coordinates put the farthest atom 0.64 Å from its measured place. One Cu atom's 4 nearest S in the measured crystal lie at a mean of 2.30 Å, and in the relaxed one the same atoms lie at a mean of 2.25 Å. Either the calculation or the measurement may be at fault, since published coordinates are often much less sure than the cell."], "notes_on_the_results": {"notes": ["Relaxed CuFe₂S₃: space group Pnma, 24 atoms in the primitive cell, 15.64 Å³ per atom, 4.80 g/cm³", "Neighbours: Cu has 4 S (3 at 2.24 and 1 at 2.27 Å) [CuS₄ tetrahedron, angles 103 to 119°]. Fe has 4 S (1 at 2.14, 1 at 2.17 and 2 at 2.18 Å) and 1 Fe at 2.64 Å [FeS₄, with angles of 99 to 140°]. S1 has 2 Fe at 2.18 Å and 2 Cu at 2.24 and 2.27 Å. S2 has 3 Fe (1 at 2.14, 1 at 2.17 and 1 at 2.18 Å) and 1 Cu at 2.24 Å. The shortest Cu–Fe distance is 2.96 Å and Cu–Cu 3.80 Å.", "DFT ends in this structure from a learned potential's guess, which lay near the starting structure.", "Formation energy: −0.502 eV per atom, from fcc Cu (space group Fm-3m), ferromagnetic bcc Fe (space group Im-3m) and orthorhombic S₈ (space group Fddd).", "D3's coefficients for Fe aren't steady in this crystal. As its lengths go from 85% to 102%, their change moves D3's energy by 248 meV per atom, by the program s-dftd3. In our tests of HSE06+D3, crystals in which it moved by over 8 meV per atom typically came out 2% larger in volume than in r²SCAN+rVV10, and others 3% smaller. So this cell and its energy may be false.", "Magnetism: antiferromagnetic, with no net moment. Spins are parallel out to 2.64 Å, and opposed in all of the Fe–Fe pairs at 3.00 Å and in all at 3.89 Å. The moments within atomic spheres, whose radii are about 0.4 of each atom's shortest bond and so grow with it, are Fe ±1.89 μB.", "This is the lowest state found from 53 collinear starts. On one structure close to the final one, rougher runs with fewer k-points give the states these energies in meV per Fe, by the share of Fe–Fe pairs that are opposed: this order (none at 2.64 Å, all at 3.00 Å, all at 3.89 Å and all at 3.97 Å), −116; none at 2.64 Å, none at 3.00 Å, all at 3.89 Å and all at 3.97 Å (1.5 μB on Fe), −52; all at 2.64 Å, all at 3.00 Å, all at 3.89 Å and none at 3.97 Å (1.5 μB on Fe), −29; all at 2.64 Å, none at 3.00 Å, half at 3.89 Å and half at 3.97 Å (1.2 μB on Fe), −20; parallel (0.5 μB on Fe), 0. With each relaxed and with the full k-points, this state lies 54 meV per Fe below the state without moments. The list leaves out further states, from −12.0 up.", "Band gap (revPBE+D3): none, so it is a metal. The density of states at the Fermi level, averaged over about 0.1 eV, is 0.46 per eV per atom."], "on_the_method": {"caveats": ["D3's coefficients for Fe aren't steady in this crystal. As its lengths go from 85% to 102%, their change moves D3's energy by 248 meV per atom, by the program s-dftd3. In our tests of HSE06+D3, crystals in which it moved by over 8 meV per atom typically came out 2% larger in volume than in r²SCAN+rVV10, and others 3% smaller. So this cell and its energy may be false.", "D3's coefficients change steeply with this crystal's size, which may have given it a false cell, energy, modulus or magnetic order."]}}, "run_times": {"this_calculation": ["revPBE+D3 single point, 4 runs (24 atoms): from 14 s (90 k-points, light settings) to 40 s (24 k-points, spin-polarised) on 4 vCPUs, summing to 1.7 min.", "revPBE+D3 single point, 33 runs: from 9 s to 57 s (both of those: 24 atoms, 90 k-points, spin-polarised, light settings) on 16 vCPUs, summing to 14 min.", "revPBE+D3 relaxation, 11 runs (24 atoms, spin-polarised): from 27 s (96 k-points, 6 steps) to 4.5 min (90 k-points, 17 steps) on 16 vCPUs, summing to 15 min.", "revPBE+D3 single point, 26 runs (spin-polarised, light settings): from 62 s to 12 min (both of those: 24 atoms, 90 k-points) on 16 vCPUs, summing to 2.3 h.", "revPBE+D3 single point with band energies (24 atoms, 252 k-points, bands at 198 k-points, spin-polarised): 2.5 min on 16 vCPUs (Intel Xeon).", "s-dftd3, D3 dispersion energies at several volumes (24 atoms): 1 s on 4 vCPUs (AMD EPYC).", "Together these used 46 vCPU-hours."]}}